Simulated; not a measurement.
{"formula": "Pd5InAs", "space_group": "P4/mmm", "property": "relaxed structure and formation energy", "method": {"name": "r²SCAN", "program": "dft", "known_error": "On alloys and other crystals with few anions or none in our tests, it missed measured formation enthalpies by 0.05 eV per atom and volumes by 1.5% on average."}, "notes": ["A learned potential took the relaxation's first steps, and DFT finished it. No distortion of lower symmetry was looked for, except any that an order of spins or orbitals brings, so the crystal may be unstable against one.", "The hull is built from a list of measured and predicted phases of these elements, in the same method. Most of those were relaxed by a learned potential and then loosely by DFT, which in a few left the potential's cell as it was.", "In our tests the cohesive energies of 22 transition metals missed by 0.4 eV per atom on average, and a compound carries its elements' errors in proportion.", "The states at the Fermi level are averaged over about 0.1 eV.", "A label such as Pd1 counts that element's sites, in the structure's order.", "Our list of phases has no other structure of this formula, so none was compared."], "structure": {"cell": {"a": 4.009, "c": 7.036}, "sites": [["Pd", "1a", 0, 0, 0], ["Pd", "4i", 0, 0.5, 0.2881], ["In", "1c", 0.5, 0.5, 0], ["As", "1b", 0, 0, 0.5]], "relaxed_in": "r²SCAN", "before_relaxation": {"source": "a calculated one from the Materials Project", "space_group": "P4/mmm", "cell": {"a": 4.016, "c": 7.034}, "sites": [["Pd", "1a", 0, 0, 0], ["Pd", "4i", 0, 0.5, 0.2887], ["In", "1c", 0.5, 0.5, 0], ["As", "1b", 0, 0, 0.5]]}}, "values": {"formation_energy_eV_per_atom": -0.528, "energy_above_hull_meV_per_atom": 0, "cohesive_energy_eV_per_atom": 4.21, "band_gap_eV": 0.0, "states_at_fermi_level_per_eV_per_atom": 0.15, "unenhanced_sommerfeld_coefficient_mJ_per_K2_per_mol_of_atoms": 0.36, "density_g_per_cm3": 10.6, "volume_Å3_per_atom": 16.16, "magnetic_order": "none", "dimensions_of_bonding": 3, "is_polar": false, "nearest_neighbours_Å": {"Pd–As": 2.5, "Pd–In": 2.84}, "neighbours": {"Pd1": "4 In at 2.84 Å and 8 Pd at 2.85 Å [cuboctahedron]", "Pd2": "2 As at 2.50 Å (107° apart), 7 Pd (4 at 2.84, 2 at 2.85 and 1 at 2.98 Å) and 2 In at 2.85 Å", "In": "12 Pd (4 at 2.84 and 8 at 2.85 Å) [cuboctahedron]", "As": "8 Pd at 2.50 Å [AsPd₈ cube]"}, "lowest_mixture_of_other_formulas": [{"formula": "Pd8In2As", "space_group": "P4/mmm", "share_of_atoms": 0.524, "formation_energy_eV_per_atom": -0.513, "structure_is_by_analogy": true}, {"formula": "Pd7InAs2", "space_group": "I4/mmm", "share_of_atoms": 0.476, "formation_energy_eV_per_atom": -0.455, "structure_is_from": "Alexandria"}], "energy_above_that_mixture_meV_per_atom": -43}, "notes_on_the_results": {"notes": ["The formation energy is relative to fcc Pd (ferromagnetic in r²SCAN, unlike the real metal; the moments lower it by about 10 meV per atom), tetragonal In and black As (not its usual form).", "The relaxed crystal is itself among the listed phases, one from the Materials Project, and the Materials Project or the COD lists a sample in its space group.", "No lower state came from starting with parallel spins.", "Its electrons could fill whole bands, but these overlap the next by at least 1.91 eV."]}, "run_times": {"relaxation_and_ground_state": ["r²SCAN single point, 5 runs (7 atoms): from 4 s (294 k-points, light settings) to 25 s (294 k-points, spin-polarised, light settings) on 4 vCPUs, summing to 74 s.", "r²SCAN relaxation (7 atoms, 384 k-points, 4 steps): 14 s on 16 vCPUs (Intel Xeon 6975P-C).", "r²SCAN single point with band energies (7 atoms, 384 k-points, bands at 175 k-points): 16 s on 4 vCPUs (AMD EPYC).", "Together these used 9.7 vCPU-minutes."]}}